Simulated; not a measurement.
{"formula": "PdSb3", "space_group": "Im-3", "property": "plasma frequency and Fermi velocity", "method": {"name": "r²SCAN+rVV10", "program": "The DFT code and BoltzTraP2 26.3.1", "known_error": "In our tests on 28 metals, its plasma frequencies missed the measured ones by 13% in the median and were mostly too high, most of all in the magnets Fe and FeSn, at 1.7 and 2.6 times the measured."}, "notes": ["BoltzTraP2 interpolated the bands from 518 irreducible k-points. The sums over the Fermi surface are at 300 K, without spin–orbit coupling. The plasma frequency is Drude's, unscreened. All electrons are taken to have one mean free path λ, which isn't calculated. Correlations that make electrons heavier are left out."], "structure": {"cell": {"a": 9.462}, "sites": [["Pd", "8c", 0.25, 0.25, 0.25], ["Sb", "24g", 0, 0.1537, 0.3452]], "relaxed_in": "r²SCAN+rVV10", "starting_structure": "a calculated one, made by putting other elements into a structure from the Materials Project or the Crystallography Open Database and relaxing it with the learned potential PET-OMat"}, "values": {"plasma_frequency_eV": 3.65, "rms_fermi_velocity_1e5_m_per_s": 4.99, "resistivity_times_mean_free_path_1e-16_ohm_m2": 19.9}, "ground_state": {"method": "r²SCAN+rVV10", "program": "dft", "energy_above_hull_meV_per_atom": 35, "magnetic_order": "none"}, "notes_on_the_results": {"notes": ["On their own k-mesh, these sums have 0.54 states per eV and atom at the Fermi level."]}, "run_times": {"this_property": ["r²SCAN+rVV10 single point with band energies, 9 runs (16 atoms, 5×5×5 k-mesh): from 5 s (bands at 18 k-points) to 93 s (bands at 320 k-points) on 16 vCPUs, summing to 6.7 min.", "BoltzTraP2, band interpolation and Boltzmann transport, 5 runs (16 atoms, 6 bands): from 3 s (18 irreducible k-points) to 6 s (518 irreducible k-points) on 4 vCPUs (Intel Xeon), summing to 22 s.", "Together these used 1.8 vCPU-hours."]}}